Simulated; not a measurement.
{"formula": "KIO3", "space_group": "R3c", "property": "infrared spectrum", "method": {"name": "r²SCAN, from the harmonic vibrations at Γ and the Born charges", "program": "dft", "known_error": "In our tests of r²SCAN on 200 measured infrared and Raman lines of 41 crystals, half of the frequencies were within 1.6% and nine in ten within 7%, soft ones worst, but no intensity was compared with a measurement."}, "notes": ["By symmetry, the optical modes are 4A1 + 9E, seen in both Raman and infrared spectra; and 5A2, seen in neither.", "Only a few kinds of bond are examined in naming a mode's motion, so it may also stretch others.", "The lines are at their harmonic, transverse frequencies. Stability away from Γ wasn't calculated. Intensities are areas, averaged over directions and for a mole of the formula as it's written. A relative one has the largest as 100, and is null where symmetry forbids the line. Brackets give the direction of the field that is absorbed. Only the main shares of the kinetic energy are given.", "The values leave out spin–orbit coupling.", "The remaining notes are on the crystal's structure and ground state.", "The gap in r²SCAN is typically 20 to 30% too narrow, by our tests.", "With spin–orbit coupling a gap in r²SCAN is usually too narrow, so it needn't be nearer the real one than the gap without."], "values": {"infrared_active_lines": 13, "strongest_line_cm-1": 717, "its_intensity_km_per_mol": 1652, "total_intensity_km_per_mol": 2414, "highest_polar_longitudinal_frequency_cm-1": 812, "lines": [{"frequency_cm-1": 31, "symmetry": "E (⊥ c)", "relative_intensity": 0, "raman_active": true, "kinetic_energy": "O 85%", "motion": "turns IO₃ groups"}, {"frequency_cm-1": 79, "symmetry": "A1 (∥ c)", "relative_intensity": 3, "raman_active": true, "kinetic_energy": "K 77%"}, {"frequency_cm-1": 79, "symmetry": "A2", "relative_intensity": null, "raman_active": false, "kinetic_energy": "K 83%"}, {"frequency_cm-1": 103, "symmetry": "A1 (∥ c)", "relative_intensity": 0, "raman_active": true, "kinetic_energy": "O 94%", "motion": "turns IO₃ groups"}, {"frequency_cm-1": 117, "symmetry": "E (⊥ c)", "relative_intensity": 7, "raman_active": true, "kinetic_energy": "K 77%"}, {"frequency_cm-1": 121, "symmetry": "E (⊥ c)", "relative_intensity": 0, "raman_active": true, "kinetic_energy": "K 91%"}, {"frequency_cm-1": 132, "symmetry": "A2", "relative_intensity": null, "raman_active": false, "kinetic_energy": "I 46%, O 37%, K 17%", "motion": "shifts IO₃ groups"}, {"frequency_cm-1": 144, "symmetry": "E (⊥ c)", "relative_intensity": 0, "raman_active": true, "kinetic_energy": "O 48%, I 47%", "motion": "turns IO₃ groups"}, {"frequency_cm-1": 168, "symmetry": "E (⊥ c)", "relative_intensity": 0, "raman_active": true, "kinetic_energy": "O 68%, I 28%", "motion": "turns IO₃ groups"}, {"frequency_cm-1": 175, "symmetry": "A2", "relative_intensity": null, "raman_active": false, "kinetic_energy": "O 76%, I 24%", "motion": "turns IO₃ groups"}, {"frequency_cm-1": 301, "symmetry": "E (⊥ c)", "relative_intensity": 8, "raman_active": true, "kinetic_energy": "O 92%", "motion": "bends IO₃ groups"}, {"frequency_cm-1": 328, "symmetry": "A1 (∥ c)", "relative_intensity": 10, "raman_active": true, "kinetic_energy": "O 79%, I 21%", "motion": "bends IO₃ groups"}, {"frequency_cm-1": 333, "symmetry": "E (⊥ c)", "relative_intensity": 0, "raman_active": true, "kinetic_energy": "O 95%", "motion": "bends IO₃ groups"}, {"frequency_cm-1": 357, "symmetry": "A2", "relative_intensity": null, "raman_active": false, "kinetic_energy": "O 86%", "motion": "bends IO₃ groups"}, {"frequency_cm-1": 717, "symmetry": "E (⊥ c)", "relative_intensity": 100, "raman_active": true, "kinetic_energy": "O 87%", "motion": "stretches I–O antisymmetrically"}, {"frequency_cm-1": 750, "symmetry": "A1 (∥ c)", "relative_intensity": 15, "raman_active": true, "kinetic_energy": "O 92%", "motion": "stretches I–O symmetrically"}, {"frequency_cm-1": 760, "symmetry": "E (⊥ c)", "relative_intensity": 2, "raman_active": true, "kinetic_energy": "O 86%", "motion": "stretches I–O antisymmetrically"}, {"frequency_cm-1": 795, "symmetry": "A2", "relative_intensity": null, "raman_active": false, "kinetic_energy": "O 93%", "motion": "stretches I–O symmetrically"}]}, "structure": {"cell": {"a": 6.295, "c": 15.536}, "sites": [["K", "6a", 0, 0, 0], ["I", "6a", 0, 0, 0.2496], ["O", "18b", 0.047, 0.4632, 0.4711]], "relaxed_in": "r²SCAN", "starting_structure": "a calculated one from the Materials Project"}, "ground_state": {"method": "r²SCAN", "program": "dft", "energy_above_hull_meV_per_atom": 0, "magnetic_order": "none"}, "notes_on_the_results": {"notes": ["The Born charges, as means over directions and each element's atoms, are 1.22 for K, 3.65 for I and −1.62 for O. A line's dipole needn't follow from the mean Born charges, since their principal values run from 2.83 to 4.06 for I and from −2.97 to −0.88 for O."]}, "run_times": {"this_property": ["r²SCAN DFPT Γ-point phonons, permittivity and Born charges with their ground state (10 atoms, 4×4×4 k-mesh, further k-points of its own for the field's response): 29 s on 16 vCPUs (AMD EPYC)."]}}